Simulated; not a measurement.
{"material": "amorphous SiO₂/largely crystalline HfO₂ with an oxide layer of 75% Dy and 25% Ge", "family": "dipole layers between amorphous silica and largely crystalline hafnia", "design": {"dopant": "Ge", "codopant": "Dy", "share": 75}, "added_cations_1e14_per_cm2": {"Dy": 5.44, "Ge": 1.81}, "method": "Learned potentials made this structure. NEP89 quenched the two films, and PET-MAD relaxed them, and then, with every mass set to 25 u, melted the middle of the stack at 5000 K, held it at 3200 K for 4.5 ps, cooled it to 1400 K in 9 ps and then to 100 K, and relaxed it. r²SCAN in our DFT code at 500 eV (PAW, Γ point, dipole correction) then relaxed it for up to 12 steps, towards 0.12 eV/Å. Atoms tagged 0 stayed where the potentials put them, and those tagged 2 moved as one body. The undoped stacks' and crystalline oxides' values were calculated beforehand in our DFT code, with the same PAW files. A threshold shift is the vacuum step of a blank, which is the same stack with a layer of HfO₂, less this stack's. The learned potential is poor for open 4f shells, so it melted Y in place of Dy, and only the DFT relaxation tells the two apart. There Dy is trivalent, with its 4f electrons held in the core, so their levels are left out of the gap.", "check_against_measurements": "This method missed its check: for six elements, differences between mean shifts were 0.32 V off, where 0.25 was allowed and predicting no change gives 0.44. That supports a large change's direction, and not its size. The other quantities are unchecked. Measured with Dy alone, in other stacks: about −0.25 V from a 1 nm cap, of which an unknown share reached the interface (Van Elshocht et al., Journal of Vacuum Science and Technology B 27, 209, 2009). No measured shift was compared for Ge.", "limits": "There is no silicon channel, gate metal or fixed charge, and the layer was put at the interface by hand. The potentials have no explicit long-range electrostatics. PET-MAD's energies favour large dipoles more than r²SCAN's do, so it probably exaggerates differences between layers. The slab's free faces can set its gap. The melt's height is fixed by an assumed volume for each oxide, which the added thickness mostly repeats.", "note": "This is one small glass. Its step scatters from glass to glass by 0.6 to 1.2 V, depending on the layer, so only the mean of many is a prediction. A state's shares are as our DFT code divides it among the atoms, and another division would give other shares.", "caution": "Some of these results are doubtful; see the notes after them.", "zero_of_the_shifts": "The blank only adds HfO₂ to HfO₂, which should shift nothing, yet its vacuum step lies 0.26 ± 0.05 V from that of the stack with no layer, for an unknown cause. So the zero of these shifts is unsure by about that much, and those from the blank were mostly more negative than the measured ones.", "threshold_shift_of_all_cells_V": {"mean": -0.312, "standard_error": 0.073, "cells": 125, "mean_from_the_stack_with_no_layer": -0.043}, "r2SCAN": {"vacuum_step_hafnia_less_silica_eV": -0.798, "slab_gap_eV": 4.064, "highest_filled_state_shares": {"Si": 0.0, "O": 0.95, "Hf": 0.05, "Ge": 0.0, "Dy": 0.0}, "lowest_empty_state_shares": {"Si": 0.01, "O": 0.53, "Hf": 0.38, "Ge": 0.04, "Dy": 0.04}, "threshold_shift_V": -0.45, "largest_force_left_eV_per_angstrom": 0.104, "dopants": {"Dy": {"effective_coordination_number": 4.83, "oxygen_bond_angstrom": 2.247, "share_of_its_oxygens_on_Si": 0.4, "share_of_its_oxygens_on_Hf": 0.64}, "Ge": {"effective_coordination_number": 3.94, "oxygen_bond_angstrom": 1.744, "share_of_its_oxygens_on_Si": 0.5, "share_of_its_oxygens_on_Hf": 0.5}}, "Si_O_Si_bridges": 41, "oxygens_on_one_Si": 13, "O_O_bonds": 0}, "structure_from_the_learned_potentials": {"cell_angstrom": [10.5, 10.5, 29.0], "elements": "Si O O O O O O Si O Si O O Si O Si Si O O O O O O O Si O Si Si Si O Si O O Si O Si O O O Si Si O O O O O O Si Si O O O O O O Si Si O O O O O Si Si O O O O Si O Si O Si Hf O O Hf O O Hf Hf Hf O O Hf O O Hf O O O O O O Hf Hf O O Hf O O O O O O O O Hf O O Hf O O Hf Hf O O Hf O O O O O O Hf O Hf O O O Hf O O O Hf Hf Hf Hf O O O O O Hf Hf O Ge Dy O O Dy O Dy O O O O O Ge O O O Dy Dy Dy O", "tags": "111010101010111010011001010101100011111010010110000111001101001101000001211112221112221121212212111211121112221221221211222121111212212121212222111111111111111111111", "positions_angstrom": [[7.233, 4.262, 11.882], [2.832, 0.384, 12.022], [0.824, 4.881, 13.644], [4.388, 4.452, 6.036], [1.38, 7.109, 12.243], [7.135, 4.186, 5.969], [1.92, 2.723, 11.704], [8.097, 5.47, 6.345], [8.179, 4.767, 13.107], [2.338, 1.19, 5.78], [6.33, 1.042, 9.781], [5.652, 2.505, 7.414], [4.356, 8.73, 8.619], [7.328, 6.748, 9.824], [0.484, 8.156, 11.413], [0.326, 8.301, 8.406], [7.468, 9.242, 10.605], [5.387, 7.601, 8.014], [7.51, 8.94, 6.947], [5.862, 0.081, 12.202], [3.234, 5.304, 12.677], [2.685, 3.723, 7.748], [7.8, 0.941, 7.538], [0.704, 3.326, 10.79], [9.202, 10.196, 5.392], [2.718, 8.793, 15.578], [0.176, 9.542, 5.723], [1.64, 5.512, 12.392], [9.549, 5.746, 5.644], [3.14, 1.794, 11.278], [9.405, 7.7, 11.399], [5.148, 8.707, 5.752], [6.307, 1.23, 8.185], [0.181, 9.492, 7.337], [1.688, 10.397, 13.103], [1.808, 7.425, 15.625], [9.239, 8.247, 8.877], [2.932, 8.818, 8.091], [7.339, 5.292, 9.082], [5.132, 10.328, 6.008], [4.934, 7.329, 12.628], [1.743, 5.409, 5.808], [5.978, 4.854, 8.25], [1.014, 4.917, 10.991], [0.517, 6.892, 7.615], [3.274, 1.745, 9.642], [4.781, 5.751, 12.965], [0.481, 6.482, 6.041], [0.49, 7.967, 5.256], [2.345, 2.781, 5.323], [3.814, 0.568, 5.463], [4.898, 9.314, 10.03], [1.023, 8.384, 9.888], [9.854, 2.784, 11.425], [2.765, 4.144, 6.178], [6.256, 7.944, 6.683], [7.674, 4.293, 10.314], [7.227, 2.634, 12.258], [8.501, 5.274, 7.92], [4.511, 2.412, 11.835], [6.557, 0.323, 5.345], [7.849, 10.387, 6.276], [6.162, 10.148, 10.623], [0.609, 9.532, 12.268], [1.267, 0.123, 5.151], [0.908, 2.767, 9.284], [5.297, 0.058, 7.634], [2.272, 2.344, 8.494], [1.971, 1.234, 7.364], [5.749, 4.013, 6.86], [7.004, 6.656, 6.065], [8.363, 7.95, 10.164], [9.932, 2.221, 23.414], [4.516, 7.155, 19.91], [6.794, 3.93, 20.108], [8.543, 7.436, 18.637], [7.335, 0.591, 20.139], [3.534, 3.97, 23.84], [2.091, 7.468, 22.319], [4.682, 5.718, 23.407], [1.008, 4.688, 15.638], [5.134, 2.044, 17.577], [2.005, 7.774, 20.138], [9.93, 5.72, 23.422], [5.932, 5.719, 21.822], [5.974, 0.468, 23.788], [1.152, 2.168, 19.632], [1.979, 3.904, 20.193], [8.782, 7.471, 23.849], [6.68, 6.739, 17.686], [8.785, 0.477, 23.849], [1.834, 0.34, 20.246], [8.783, 3.969, 23.844], [4.68, 9.215, 23.412], [8.311, 9.821, 15.182], [0.681, 9.213, 21.837], [0.202, 0.25, 18.263], [8.798, 3.67, 17.744], [2.204, 3.125, 15.468], [0.725, 3.972, 23.787], [9.267, 9.144, 19.674], [7.413, 3.754, 16.156], [2.16, 2.207, 17.96], [3.209, 9.217, 22.025], [8.908, 5.453, 18.509], [8.632, 0.92, 16.449], [0.735, 9.228, 19.605], [8.461, 2.221, 22.025], [0.725, 0.47, 23.787], [7.347, 7.47, 22.315], [2.066, 5.204, 17.274], [3.533, 7.468, 23.839], [9.932, 9.219, 23.424], [5.968, 5.779, 19.611], [8.46, 9.222, 22.038], [3.206, 5.718, 22.023], [8.7, 0.385, 18.536], [0.688, 2.219, 21.831], [4.489, 4.736, 18.74], [5.759, 4.916, 11.937], [0.68, 5.723, 21.835], [3.212, 2.217, 22.03], [5.974, 3.975, 23.787], [5.956, 2.021, 19.657], [3.534, 0.466, 23.843], [6.008, 8.491, 16.849], [9.766, 2.452, 19.049], [10.143, 3.355, 16.225], [0.868, 0.989, 13.975], [7.348, 0.471, 22.321], [0.122, 7.778, 17.999], [8.459, 5.721, 22.034], [5.973, 7.465, 23.783], [6.586, 1.811, 16.254], [7.345, 3.971, 22.315], [4.618, 9.236, 20.181], [4.68, 2.218, 23.419], [7.992, 9.078, 17.432], [5.934, 2.225, 21.837], [5.537, 2.035, 14.489], [0.724, 7.47, 23.797], [5.935, 9.214, 21.83], [2.096, 3.968, 22.314], [2.097, 0.467, 22.316], [4.543, 0.688, 20.164], [0.159, 7.656, 16.232], [2.626, 5.814, 19.33], [5.365, 5.468, 14.459], [9.779, 6.202, 15.804], [7.456, 5.698, 14.964], [10.14, 9.078, 15.388], [3.606, 3.527, 17.066], [7.33, 7.306, 20.193], [8.307, 0.614, 13.761], [2.731, 9.449, 14.038], [7.085, 8.055, 14.882], [7.464, 2.101, 18.19], [5.796, 1.819, 12.814], [6.281, 10.295, 15.745], [5.276, 9.362, 18.374], [4.28, 8.311, 15.706], [9.437, 2.398, 13.388], [5.205, 8.978, 13.756], [1.072, 1.238, 16.304], [2.252, 9.907, 16.589]]}, "structure_after_r2SCAN": {"cell_angstrom": [10.5, 10.5, 29.0], "elements": "Si O O O O O O Si O Si O O Si O Si Si O O O O O O O Si O Si Si Si O Si O O Si O Si O O O Si Si O O O O O O Si Si O O O O O O Si Si O O O O O Si Si O O O O Si O Si O Si Hf O O Hf O O Hf Hf Hf O O Hf O O Hf O O O O O O Hf Hf O O Hf O O O O O O O O Hf O O Hf O O Hf Hf O O Hf O O O O O O Hf O Hf O O O Hf O O O Hf Hf Hf Hf O O O O O Hf Hf O Ge Dy O O Dy O Dy O O O O O Ge O O O Dy Dy Dy O", "tags": "111010101010111010011001010101100011111010010110000111001101001101000001211112221112221121212212111211121112221221221211222121111212212121212222111111111111111111111", "positions_angstrom": [[7.24, 4.141, 11.81], [2.803, 0.328, 11.953], [0.84, 4.823, 13.517], [4.388, 4.452, 6.036], [1.421, 7.036, 12.153], [7.135, 4.186, 5.969], [1.885, 2.67, 11.658], [8.097, 5.47, 6.345], [8.139, 4.617, 13.075], [2.338, 1.19, 5.78], [6.337, 1.007, 9.775], [5.652, 2.505, 7.414], [4.344, 8.722, 8.596], [7.328, 6.706, 9.826], [0.491, 8.068, 11.355], [0.326, 8.301, 8.406], [7.46, 9.196, 10.597], [5.387, 7.601, 8.014], [7.51, 8.94, 6.947], [5.797, 0.003, 12.156], [3.226, 5.157, 12.452], [2.685, 3.723, 7.748], [7.8, 0.941, 7.538], [0.646, 3.252, 10.764], [9.202, 10.196, 5.392], [2.615, 8.614, 15.422], [0.176, 9.542, 5.723], [1.64, 5.432, 12.256], [9.549, 5.746, 5.644], [3.111, 1.756, 11.239], [9.419, 7.602, 11.344], [5.148, 8.707, 5.752], [6.307, 1.23, 8.185], [0.181, 9.492, 7.337], [1.645, 10.313, 13.001], [1.702, 7.251, 15.417], [9.236, 8.249, 8.869], [2.937, 8.833, 8.032], [7.347, 5.26, 9.08], [5.132, 10.328, 6.008], [4.879, 7.196, 12.449], [1.743, 5.409, 5.808], [5.978, 4.854, 8.25], [0.945, 4.851, 10.888], [0.517, 6.892, 7.615], [3.283, 1.732, 9.61], [4.751, 5.62, 12.791], [0.481, 6.482, 6.041], [0.49, 7.967, 5.256], [2.345, 2.781, 5.323], [3.814, 0.568, 5.463], [4.881, 9.288, 10.01], [1.054, 8.336, 9.852], [9.822, 2.706, 11.441], [2.765, 4.144, 6.178], [6.256, 7.944, 6.683], [7.73, 4.218, 10.257], [7.192, 2.515, 12.184], [8.501, 5.274, 7.92], [4.483, 2.364, 11.786], [6.557, 0.323, 5.345], [7.849, 10.387, 6.276], [6.157, 10.104, 10.593], [0.568, 9.453, 12.176], [1.267, 0.123, 5.151], [0.876, 2.701, 9.256], [5.297, 0.058, 7.634], [2.272, 2.344, 8.494], [1.971, 1.234, 7.364], [5.749, 4.013, 6.86], [7.004, 6.656, 6.065], [8.361, 7.911, 10.145], [9.754, 1.97, 23.191], [4.422, 6.876, 19.73], [6.64, 3.681, 19.908], [8.42, 7.195, 18.406], [7.202, 0.338, 19.926], [3.356, 3.719, 23.617], [1.914, 7.218, 22.096], [4.504, 5.467, 23.183], [0.905, 4.488, 15.464], [5.016, 1.805, 17.42], [1.963, 7.597, 19.891], [9.752, 5.469, 23.199], [5.754, 5.468, 21.598], [5.796, 0.217, 23.565], [1.057, 1.931, 19.428], [1.847, 3.675, 19.98], [8.604, 7.221, 23.626], [6.589, 6.507, 17.407], [8.608, 0.226, 23.625], [1.729, 0.082, 20.022], [8.605, 3.718, 23.621], [4.503, 8.965, 23.189], [8.186, 9.62, 14.997], [0.503, 8.963, 21.614], [0.076, 0.024, 18.081], [8.691, 3.428, 17.523], [2.073, 2.925, 15.276], [0.547, 3.721, 23.564], [9.136, 8.892, 19.456], [7.291, 3.528, 15.986], [2.076, 2.0, 17.763], [3.032, 8.966, 21.802], [8.777, 5.203, 18.288], [8.525, 0.705, 16.28], [0.601, 8.99, 19.387], [8.283, 1.971, 21.802], [0.548, 0.22, 23.564], [7.169, 7.22, 22.092], [1.963, 4.992, 17.081], [3.356, 7.218, 23.616], [9.755, 8.969, 23.201], [5.86, 5.526, 19.389], [8.282, 8.972, 21.814], [3.028, 5.468, 21.8], [8.579, 0.14, 18.343], [0.51, 1.968, 21.608], [4.378, 4.523, 18.484], [5.774, 4.806, 11.793], [0.502, 5.472, 21.612], [3.034, 1.967, 21.807], [5.797, 3.724, 23.564], [5.824, 1.765, 19.461], [3.356, 0.216, 23.62], [5.884, 8.286, 16.662], [9.699, 2.239, 18.798], [9.995, 3.126, 15.937], [0.789, 0.862, 13.876], [7.17, 0.221, 22.097], [0.013, 7.547, 17.796], [8.281, 5.471, 21.811], [5.796, 7.214, 23.56], [6.474, 1.585, 16.114], [7.167, 3.721, 22.092], [4.332, 8.968, 19.969], [4.503, 1.968, 23.196], [7.841, 8.877, 17.244], [5.757, 1.974, 21.613], [5.412, 1.93, 14.404], [0.546, 7.22, 23.574], [5.757, 8.964, 21.607], [1.918, 3.717, 22.091], [1.919, 0.217, 22.093], [4.438, 0.411, 19.97], [0.059, 7.452, 16.033], [2.544, 5.576, 19.132], [5.275, 5.317, 14.296], [9.664, 6.003, 15.633], [7.33, 5.537, 14.912], [10.011, 8.888, 15.235], [3.522, 3.303, 16.828], [7.223, 7.039, 19.953], [8.192, 0.482, 13.639], [2.668, 9.333, 13.911], [6.967, 7.882, 14.685], [7.361, 1.877, 18.022], [5.75, 1.732, 12.748], [6.153, 10.101, 15.56], [5.017, 9.052, 18.157], [4.164, 8.104, 15.52], [9.344, 2.286, 13.405], [5.083, 8.842, 13.601], [0.929, 1.035, 16.164], [2.123, 9.697, 16.455]]}, "notes_on_the_results": {"known_limit": "Where our DFT code holds a lanthanide's 4f shell in the core, it uses pslibrary's PAW files with an added f projector. That projector was set by agreement with VASP, so a repeat in VASP isn't wholly independent. "}, "run_times": ["melt and quench of 2 cells with the learned potential PET-MAD, 64 runs (165 atoms): 2,456 to 5,057 s each on 4 vCPUs (AMD EPYC, Intel Xeon).", "r²SCAN relaxation in our DFT code, 128 runs (165 atoms): 150 to 1,393 s each on 16 vCPUs (AMD EPYC, Intel Xeon).", "HSE06 single point in our DFT code, 3 runs (165 atoms): 461 to 1,679 s each on 16 vCPUs (AMD EPYC, Intel Xeon)."]}